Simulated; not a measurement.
{"formula": "Fe3Si", "space_group": "Fm-3m", "property": "plasma frequency and Fermi velocity", "method": {"name": "r²SCAN", "program": "The DFT code and BoltzTraP2 26.3.1", "known_error": "In our tests on 28 metals, its plasma frequencies missed the measured ones by 13% in the median and were mostly too high, most of all in the magnets Fe and FeSn, at 1.7 and 2.6 times the measured."}, "notes": ["BoltzTraP2 interpolated the bands from 165 irreducible k-points. The sums over the Fermi surface are at 300 K, without spin–orbit coupling. The plasma frequency is Drude's, unscreened. All electrons are taken to have one mean free path λ, which isn't calculated. Correlations that make electrons heavier are left out.", "These are the figures of the magnetic order that is given, and can change much with that order.", "The remaining notes are on the crystal's structure and ground state.", "A real form can lie above another if it is made at high pressure or temperature. DFT can also misrank two forms, as r²SCAN puts rutile above anatase, and hcp Co above bcc.", "r²SCAN puts the magnetic metals Cr, Fe and Co too low in energy beside many of their compounds, so one that has been made can seem unstable, most of all where that element is among its competing phases.", "r²SCAN can give a metal moments that are too large, or that the real one lacks, and can choose the wrong order."], "values": {"plasma_frequency_eV": 6.29, "rms_fermi_velocity_1e5_m_per_s": 4.94, "resistivity_times_mean_free_path_1e-16_ohm_m2": 7.01, "spin_polarisation_of_current_percent": 53}, "structure": {"cell": {"a": 5.621}, "sites": [["Fe", "4a", 0, 0, 0], ["Fe", "8c", 0.25, 0.25, 0.25], ["Si", "4b", 0.5, 0.5, 0.5]], "relaxed_in": "r²SCAN", "starting_structure": "a measured one from the Crystallography Open Database"}, "ground_state": {"method": "r²SCAN", "program": "dft", "energy_above_hull_meV_per_atom": 15, "magnetic_order": "ferromagnetic"}, "notes_on_the_results": {"notes": ["The mean plasma frequency is 5.51 eV for the majority spin and 3.04 eV for the minority spin, which add in squares. In these sums the two spins have 0.21 and 0.48 states per eV and atom, with root-mean-square velocities of 7.90 and 2.85 × 10⁵ m/s. With one relaxation time, the current's spin polarisation is 53%, in favour of the majority spin.", "The remaining notes are on the crystal's structure and ground state.", "The crystal lies 15 meV per atom above another structure of this formula, one from our own calculations in space group Pm-3n."]}, "run_times": {"this_property": ["r²SCAN single point with band energies, 3 runs (4 atoms, 17×17×17 k-mesh, spin-polarised): from 20 s (bands at 165 k-points) to 23 s (bands at 72 k-points) on 4 vCPUs (AMD EPYC), summing to 63 s.", "BoltzTraP2, band interpolation and Boltzmann transport, 2 runs (4 atoms, 6 bands): 16 s (165 irreducible k-points) and 17 s (72 irreducible k-points) on 4 vCPUs (AMD EPYC).", "Together these used 6.4 vCPU-minutes."]}}